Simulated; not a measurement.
{"formula": "NbV5C3", "space_group": "C2/m", "property": "electric field gradients and quadrupole couplings", "method": {"name": "r²SCAN", "program": "dft", "known_error": "In our tests on 74 crystals, 83 quadrupole couplings of various elements lay typically 10% from the measured ones, and within 25% four times in five, though small ones can be far off."}, "notes": ["The gradients are for atoms at rest. Vzz is the tensor's principal value of largest size. A coupling is the size of eQVzz/h, for the isotope's tabulated quadrupole moment Q (Stone, IAEA, INDC(NDS)-0833, 2021). A site's number counts its element's sites in the structure's order."], "caution": "Some of these results are doubtful; see the notes after them.", "values": {"sites": {"Nb": {"Vzz_1e21_V_per_m2": 15.3, "asymmetry": 0.91, "Vzz_axis": "along b", "isotope": "93Nb", "quadrupole_coupling_size_MHz": 118, "highest_NQR_line_MHz": 18.4}, "V1": {"Vzz_1e21_V_per_m2": 8.08, "asymmetry": 0.8, "isotope": "51V", "quadrupole_coupling_size_MHz": 10.2, "highest_NQR_line_MHz": 2.03}, "V2": {"Vzz_1e21_V_per_m2": 6.31, "asymmetry": 0.98, "isotope": "51V", "quadrupole_coupling_size_MHz": 7.93, "highest_NQR_line_MHz": 1.52}, "V3": {"Vzz_1e21_V_per_m2": 6.51, "asymmetry": 0.75, "isotope": "51V", "quadrupole_coupling_size_MHz": 8.19, "highest_NQR_line_MHz": 1.65}, "V4": {"Vzz_1e21_V_per_m2": 7.23, "asymmetry": 0.98, "isotope": "51V", "quadrupole_coupling_size_MHz": 9.09, "highest_NQR_line_MHz": 1.75}, "C1": {"Vzz_1e21_V_per_m2": 0.75, "asymmetry": 0.25}, "C2": {"Vzz_1e21_V_per_m2": 0.63, "asymmetry": 0.82}, "C3": {"Vzz_1e21_V_per_m2": -0.34, "asymmetry": 0.1}, "C4": {"Vzz_1e21_V_per_m2": 0.63, "asymmetry": 0.18}}}, "structure": {"cell": {"a": 9.206, "b": 6.662, "c": 7.55, "beta": 115.48}, "sites": [["Nb", "4i", 0.1049, 0, 0.3065], ["V", "4g", 0, 0.2999, 0], ["V", "4i", 0.2366, 0, 0.0288], ["V", "4i", 0.4298, 0, 0.6349], ["V", "8j", 0.1637, 0.2017, 0.6767], ["C", "2a", 0, 0, 0], ["C", "2c", 0, 0, 0.5], ["C", "4i", 0.3336, 0, 0.834], ["C", "4i", 0.345, 0, 0.3326]], "relaxed_in": "r²SCAN", "starting_structure": "a calculated one from the Alexandria database"}, "ground_state": {"method": "r²SCAN", "program": "dft", "energy_above_hull_meV_per_atom": 106, "magnetic_order": "none"}, "notes_on_the_results": {"notes": ["By Löwdin's projections, Nb's d orbitals hold 4.25 electrons, and dxy + dx²−y² − (dxz + dyz)/2 − dz² is +0.02, with z along the axis of Vzz. These counts move charge from anions to cations, so they compare only between sites with like neighbours, and to about 0.03 electron. A positive imbalance makes Vzz more positive, but uneven p orbitals, which aren't counted, often outweigh it.", "At V1, V2, V3, V4, C1, C2, C3 and C4, a coarser mesh of k-points may change the gradient by up to a quarter, or by 0.04 × 10²¹ V/m² where it is small.", "Where the asymmetry is near 1, Vzz's sign and axis say little."]}, "run_times": {"this_property": ["r²SCAN single point with electric field gradients, 2 runs (18 atoms): 16 s (432 k-points) and 30 s (945 k-points) on 16 vCPUs (AMD EPYC).", "r²SCAN single point (18 atoms, 432 k-points): 28 s on 16 vCPUs (AMD EPYC).", "Together these used 20 vCPU-minutes."]}}